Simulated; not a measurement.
{"formula": "Tl2Ge3Cl8", "space_group": "C2/m", "property": "electric field gradients and quadrupole couplings", "method": {"name": "r²SCAN+rVV10", "program": "dft", "known_error": "In our tests on 74 crystals, 83 quadrupole couplings of various elements lay typically 10% from the measured ones, and within 25% four times in five, though small ones can be far off."}, "notes": ["The gradients are for atoms at rest. Vzz is the tensor's principal value of largest size. A coupling is the size of eQVzz/h, for the isotope's tabulated quadrupole moment Q (Stone, IAEA, INDC(NDS)-0833, 2021). A site's number counts its element's sites in the structure's order.", "Spin–orbit coupling is left out, which can move the gradients at and beside Tl. In our tests it moved some heavy elements' by next to nothing, and Bi's in Bi₂Se₃ by over half.", "We haven't compared a gradient at Tl with measurement, so the known error doesn't cover it.", "The remaining notes are on the crystal's structure and ground state.", "Without spin–orbit coupling, the gap in r²SCAN+rVV10 of a halide of Tl or Pb is typically about 10% too narrow."], "caution": "Some of these results are doubtful; see the notes after them.", "values": {"sites": {"Tl": {"Vzz_1e21_V_per_m2": -7.0, "asymmetry": 0.43}, "Ge1": {"Vzz_1e21_V_per_m2": -1.31, "asymmetry": 0.71, "isotope": "73Ge", "quadrupole_coupling_size_MHz": 6.22, "highest_NQR_line_MHz": 0.992}, "Ge2": {"Vzz_1e21_V_per_m2": -2.66, "asymmetry": 0.91, "isotope": "73Ge", "quadrupole_coupling_size_MHz": 12.6, "highest_NQR_line_MHz": 1.95}, "Cl1": {"Vzz_1e21_V_per_m2": 4.82, "asymmetry": 0.17, "Vzz_axis": "towards a neighbouring Ge", "isotope": "35Cl", "quadrupole_coupling_size_MHz": 9.53, "highest_NQR_line_MHz": 4.79}, "Cl2": {"Vzz_1e21_V_per_m2": -12.0, "asymmetry": 0.16, "Vzz_axis": "at 89° to its shortest bond (to Ge)", "isotope": "35Cl", "quadrupole_coupling_size_MHz": 23.8, "highest_NQR_line_MHz": 11.9}, "Cl3": {"Vzz_1e21_V_per_m2": -6.43, "asymmetry": 0.32, "Vzz_axis": "at 89° to its shortest bond (to Ge)", "isotope": "35Cl", "quadrupole_coupling_size_MHz": 12.7, "highest_NQR_line_MHz": 6.46}}}, "structure": {"cell": {"a": 15.072, "b": 7.385, "c": 7.064, "beta": 108.13}, "sites": [["Tl", "4i", 0.2595, 0, 0.8103], ["Ge", "2a", 0, 0, 0], ["Ge", "4h", 0, 0.2501, 0.5], ["Cl", "4i", 0.1229, 0, 0.3646], ["Cl", "4i", 0.3982, 0, 0.5494], ["Cl", "8j", 0.0998, 0.2498, 0.8815]], "relaxed_in": "r²SCAN+rVV10", "starting_structure": "a calculated one from the Alexandria database"}, "ground_state": {"method": "r²SCAN+rVV10", "program": "dft", "energy_above_hull_meV_per_atom": 90, "magnetic_order": "none"}, "notes_on_the_results": {"notes": ["By Löwdin's projections, Cl1's p orbital along the axis of Vzz holds 1.73 electrons, and the two across it 1.85 each on average; Cl2's p orbital along the axis of Vzz holds 1.93 electrons, and the two across it 1.69 each on average; Cl3's p orbital along the axis of Vzz holds 1.88 electrons, and the two across it 1.75 each on average. These counts move charge from anions to cations, so they compare only between sites with like neighbours, and to about 0.03 electron. In our tests such counts followed large changes of a gradient, but not always those of about 10%.", "Where the asymmetry is near 1, Vzz's sign and axis say little."]}, "run_times": {"this_property": ["r²SCAN+rVV10 single point with electric field gradients (13 atoms, 120 k-points): 14 s on 16 vCPUs (Intel Xeon).", "r²SCAN+rVV10 single point (13 atoms, 120 k-points): 18 s on 16 vCPUs (Intel Xeon).", "Together these used 8.5 vCPU-minutes."]}}